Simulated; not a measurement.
{"formula": "Cu2ScAlO4", "space_group": "P-3m1", "property": "band gap", "method": {"name": "HSE06, without phonons or spin–orbit coupling, but for the values that name the coupling", "program": "dft", "known_error": "In our tests on 80 compounds of Cu or Ag, HSE06 missed the measured gap by 0.35 eV on average, and was usually too narrow."}, "notes": ["The remaining notes are on the crystal's structure and ground state.", "r²SCAN binds monovalent Cu in oxides too weakly against divalent Cu and the metal, by about 0.1 eV for each Cu atom in our test against measurement. So it makes Cu₂O unstable against CuO and Cu, though the real one is stable."], "structure": {"cell": {"a": 3.029, "c": 11.388}, "sites": [["Cu", "2d", "1/3", "2/3", 0.257], ["Sc", "1a", 0, 0, 0], ["Al", "1b", 0, 0, 0.5], ["O", "2d", "1/3", "2/3", 0.0964], ["O", "2d", "1/3", "2/3", 0.4197]], "relaxed_in": "r²SCAN", "starting_structure": "a calculated one from the Open Quantum Materials Database"}, "values": {"band_gap_eV": 3.39, "gap_type": "indirect", "valence_top_at": "H", "conduction_bottom_at": "Γ", "least_direct_gap_eV": 3.64, "least_direct_gap_at": "M", "band_gap_with_spin_orbit_eV": 3.38}, "ground_state": {"method": "r²SCAN", "program": "dft", "energy_above_hull_meV_per_atom": 83, "band_gap_eV": 2.2, "magnetic_order": "none"}, "notes_on_the_results": {"notes": ["The gap with spin–orbit coupling is HSE06's, less the 0.01 eV that the coupling takes from the gap in r²SCAN on this structure."]}, "run_times": {"this_property": ["HSE06 single point with band energies (8 atoms, 128 k-points, bands at 3 k-points): 14 s on 16 vCPUs (AMD EPYC).", "r²SCAN+SOC single point with band energies (8 atoms, 128 k-points, with a search for the band edges over many further k-points): 11 s on 16 vCPUs (AMD EPYC).", "Together these used 6.7 vCPU-minutes.", "Of these, the runs added for a study of the band edges with spin–orbit coupling (methods run: r²SCAN+SOC) used 2.9 vCPU-minutes.", "A calculation may also rest on runs that weren't added for it."]}}